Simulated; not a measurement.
{"formula": "Co2Si", "space_group": "Pnma", "property": "relaxed structure and ground state", "method": {"name": "PBE", "program": "dft", "in_general": "The crystal is relaxed with density functional theory in a plane-wave PAW code, using PBE, a GGA functional, with spin. DFT starts from a learned potential's guess (PET-MAD or PET-OMat) where that lies near the starting structure, and from the starting structure too where the guess goes far. A few collinear magnetic orders are tried wherever a moment survives, and the relaxation keeps the starting symmetry unless such an order lowers it. All this is at 0 K, for perfectly ordered crystals, without zero-point energy, spin–orbit coupling, a Hubbard U or long-range dispersion forces."}, "values": {"volume_Å3_per_atom": 10.63, "density_g_per_cm3": 7.6, "formation_energy_eV_per_atom": -0.444, "band_gap_eV": 0.0, "magnetic_order": "ferromagnetic", "net_spin_moment_μB_per_formula_unit": 0.6, "largest_atomic_spin_moment_μB": 0.42}, "structure": {"cell": {"a": 4.882, "b": 3.711, "c": 7.041}, "sites": [["Co", "4c", 0.0364, 0.25, 0.2175], ["Co", "4c", 0.1733, 0.25, 0.5647], ["Si", "4c", 0.2025, 0.25, 0.8943]], "relaxed_in": "PBE", "starting_structure": "a measured one from the Crystallography Open Database", "before_relaxation": {"space_group": "Pnma", "cell": {"a": 4.918, "b": 3.738, "c": 7.109}, "sites": [["Co", "4c", 0.038, 0.25, 0.218], ["Co", "4c", 0.174, 0.25, 0.562], ["Si", "4c", 0.202, 0.25, 0.889]]}}, "measured": ["Measured at an unlisted temperature: a = 4.918 Å, b = 3.738 Å and c = 7.109 Å (Wyckoff, Crystal Structures, volume 1, 1963; COD 9009209). The relaxed volume is 2.4% smaller. In the measured cell, the relaxed fractional coordinates put every atom within 0.04 Å of its measured place."], "notes_on_the_results": {"notes": ["Relaxed Co₂Si: space group Pnma, 12 atoms in the primitive cell, 10.63 Å³ per atom, 7.60 g/cm³", "Neighbours: Co1 has 5 Si (2 at 2.33, 1 at 2.42 and 2 at 2.57 Å) and 8 Co at 2.48 to 2.66 Å. Co2 has 5 Si at 2.29 to 2.60 Å and 8 Co at 2.53 to 2.67 Å. Si has 10 Co at 2.29 to 2.60 Å. The shortest Si–Si distance is 3.09 Å.", "Formation energy: −0.444 eV per atom, from ferromagnetic hcp Co (space group P6_3/mmc) and Si (space group Fd-3m).", "Magnetism: ferromagnetic, with a net moment of 0.60 μB per formula unit (μ₀M = 0.218 T). The moments within atomic spheres, whose radii are about 0.4 of each atom's shortest bond and so grow with it, are Co1 0.42, Co2 0.24 μB. DFT often gives a metal weak moments that the real one lacks, so these may not be real.", "This is the lowest state found from 17 collinear starts. On the structure relaxed from parallel spins, rougher runs with fewer k-points give the states these energies in meV per Co, by the share of Co1–Co1 pairs that are opposed: parallel, 0; half at 3.60 Å and none at 7.02 Å (0.2 μB on only half of the Co), +5.1; half at 3.60 Å and all at 7.02 Å (0.2 μB on only half of the Co), +5.2; no moments, +5.6. With each relaxed and with the full k-points, the best other state lies 4.7 meV per Co higher.", "Band gap (PBE): none, so it is a metal. The density of states at the Fermi level, averaged over about 0.1 eV, is 0.87 per eV per atom. Its spin polarisation is 3%, in favour of the minority spin."]}, "run_times": {"this_calculation": ["PBE single point, 5 runs (12 atoms): from 7 s (240 k-points, light settings) to 14 s (240 k-points, spin-polarised, light settings) on 4 vCPUs (AMD EPYC), summing to 52 s.", "PBE single point, 9 runs (spin-polarised): from 7 s (24 atoms, 120 k-points, light settings) to 19 s (12 atoms, 700 k-points) on 16 vCPUs, summing to 1.8 min.", "PBE relaxation, 4 runs (spin-polarised): from 11 s (12 atoms, 320 k-points, 6 steps) to 59 s (24 atoms, 350 k-points, 2 steps) on 16 vCPUs, summing to 2.2 min.", "PBE single point, 6 runs (12 atoms, 240 k-points, spin-polarised, light settings): 76 s to 6.4 min each on 4 vCPUs, summing to 19 min.", "PBE single point, 6 runs (12 atoms, 240 k-points, spin-polarised, light settings): 44 to 88 s each on 16 vCPUs, summing to 6.1 min.", "PBE single point with band energies (12 atoms, 700 k-points, bands at 293 k-points, spin-polarised): 18 s on 16 vCPUs (AMD EPYC).", "Together these used 4.1 vCPU-hours."]}}